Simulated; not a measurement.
{"formula": "Ba2PdPt3Sb4", "space_group": "P-4m2", "property": "plasma frequency and Fermi velocity", "method": {"name": "r²SCAN", "program": "The DFT code and BoltzTraP2 26.3.1", "known_error": "In our tests on 28 metals, its plasma frequencies missed the measured ones by 13% in the median and were mostly too high, most of all in the magnets Fe and FeSn, at 1.7 and 2.6 times the measured."}, "notes": ["BoltzTraP2 interpolated the bands from 1365 irreducible k-points. The sums over the Fermi surface are at 300 K, without spin–orbit coupling. The plasma frequency is Drude's, unscreened. All electrons are taken to have one mean free path λ, which isn't calculated. Correlations that make electrons heavier are left out."], "structure": {"cell": {"a": 4.788, "c": 10.625}, "sites": [["Ba", "2g", 0, 0.5, 0.2444], ["Pd", "1a", 0, 0, 0], ["Pt", "1b", 0.5, 0.5, 0], ["Pt", "2g", 0, 0.5, 0.6187], ["Sb", "1c", 0.5, 0.5, 0.5], ["Sb", "1d", 0, 0, 0.5], ["Sb", "2g", 0, 0.5, 0.8758]], "relaxed_in": "r²SCAN", "starting_structure": "a calculated one from the Alexandria database"}, "values": {"plasma_frequency_eV": 4.0, "rms_fermi_velocity_1e5_m_per_s": 5.3, "resistivity_times_mean_free_path_1e-16_ohm_m2": 18.0, "lowest_plasma_frequency_eV": 2.39, "highest_plasma_frequency_eV": 4.6, "resistivity_times_mean_free_path_along_best_axis_1e-16_ohm_m2": 13.6, "resistivity_times_mean_free_path_along_worst_axis_1e-16_ohm_m2": 51.2}, "ground_state": {"method": "r²SCAN", "program": "dft", "energy_above_hull_meV_per_atom": 0, "magnetic_order": "none"}, "notes_on_the_results": {"notes": ["The plasma frequency is 4.60 eV in the ab plane and 2.39 along c, with a root mean square of 4.00. On their own k-mesh, these sums have 0.53 states per eV and atom at the Fermi level.", "The resistivity times λ is 13.6 × 10⁻¹⁶ Ω m² in the ab plane and 51.2 along c, with a harmonic mean of 18.0."]}, "run_times": {"this_property": ["r²SCAN single point with band energies (10 atoms, 192 k-points, bands at 40 k-points): 29 s on 4 vCPUs (AMD EPYC).", "r²SCAN single point with band energies, 9 runs (10 atoms, 192 k-points): from 15 s (bands at 93 k-points) to 44 s (bands at 320 k-points) on 16 vCPUs (AMD EPYC), summing to 5.0 min.", "BoltzTraP2, band interpolation and Boltzmann transport, 5 runs (10 atoms, 5 bands): from 4 s (40 irreducible k-points) to 18 s (1,365 irreducible k-points) on 4 vCPUs (AMD EPYC), summing to 40 s.", "Together these used 85 vCPU-minutes."]}}